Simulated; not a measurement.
{"formula": "SiO2", "space_group": "Pmmn", "property": "electric field gradients and quadrupole couplings", "method": {"name": "r²SCAN", "program": "dft", "known_error": "In our tests on 74 crystals, 83 quadrupole couplings of various elements lay typically 10% from the measured ones, and within 25% four times in five, though small ones can be far off."}, "notes": ["The gradients are for atoms at rest. Vzz is the tensor's principal value of largest size. A coupling is the size of eQVzz/h, for the isotope's tabulated quadrupole moment Q (Stone, IAEA, INDC(NDS)-0833, 2021). A site's number counts its element's sites in the structure's order.", "The remaining notes are on the crystal's structure and ground state.", "The gap in r²SCAN is typically 20 to 30% too narrow, by our tests."], "caution": "The crystal's structure or ground state is in some doubt; see the notes after the results.", "structure": {"origin_choice": 2, "cell": {"a": 5.235, "b": 21.942, "c": 11.331}, "sites": [["Si", "2a", 0.25, 0.25, 0.3032], ["Si", "2b", 0.25, 0.75, 0.5331], ["Si", "4e", 0.25, 0.0421, 0.9899], ["Si", "4e", 0.25, 0.0773, 0.7242], ["Si", "4e", 0.25, 0.1173, 0.2262], ["Si", "4e", 0.25, 0.5633, 0.6485], ["Si", "4e", 0.25, 0.6221, 0.4011], ["O", "4c", 0, 0, 0], ["O", "4e", 0.25, 0.0084, 0.6753], ["O", "4e", 0.25, 0.0777, 0.8661], ["O", "4e", 0.25, 0.0918, 0.0937], ["O", "4e", 0.25, 0.1906, 0.2198], ["O", "4e", 0.25, 0.5729, 0.5075], ["O", "4e", 0.25, 0.6904, 0.451], ["O", "4f", 0.0003, 0.25, 0.3854], ["O", "8g", 0.0002, 0.0944, 0.2959], ["O", "8g", 0.0001, 0.6124, 0.3212]], "relaxed_in": "r²SCAN", "starting_structure": "a calculated one from the Materials Project"}, "values": {"sites": {"Si1": {"Vzz_1e21_V_per_m2": -1.02, "asymmetry": 0.31}, "Si2": {"Vzz_1e21_V_per_m2": -0.41, "asymmetry": 0.75}, "Si3": {"Vzz_1e21_V_per_m2": -0.73, "asymmetry": 0.25}, "Si4": {"Vzz_1e21_V_per_m2": 0.97, "asymmetry": 0.09}, "Si5": {"Vzz_1e21_V_per_m2": -0.85, "asymmetry": 0.17}, "Si6": {"Vzz_1e21_V_per_m2": -0.56, "asymmetry": 0.49}, "Si7": {"Vzz_1e21_V_per_m2": 0.62, "asymmetry": 0.18}, "O1": {"Vzz_1e21_V_per_m2": 10.0, "asymmetry": 0.05, "Vzz_axis": "towards a neighbouring Si", "isotope": "17O", "quadrupole_coupling_size_MHz": 6.22, "highest_NQR_line_MHz": 1.86}, "O2": {"Vzz_1e21_V_per_m2": 9.99, "asymmetry": 0.02, "Vzz_axis": "towards a neighbouring Si", "isotope": "17O", "quadrupole_coupling_size_MHz": 6.18, "highest_NQR_line_MHz": 1.85}, "O3": {"Vzz_1e21_V_per_m2": 9.56, "asymmetry": 0.13, "Vzz_axis": "at 15° to its shortest bond (to Si)", "isotope": "17O", "quadrupole_coupling_size_MHz": 5.92, "highest_NQR_line_MHz": 1.77}, "O4": {"Vzz_1e21_V_per_m2": 9.75, "asymmetry": 0.09, "Vzz_axis": "towards a neighbouring Si", "isotope": "17O", "quadrupole_coupling_size_MHz": 6.04, "highest_NQR_line_MHz": 1.81}, "O5": {"Vzz_1e21_V_per_m2": 9.05, "asymmetry": 0.26, "Vzz_axis": "at 19° to its shortest bond (to Si)", "isotope": "17O", "quadrupole_coupling_size_MHz": 5.6, "highest_NQR_line_MHz": 1.66}, "O6": {"Vzz_1e21_V_per_m2": 9.23, "asymmetry": 0.19, "Vzz_axis": "at 17° to its shortest bond (to Si)", "isotope": "17O", "quadrupole_coupling_size_MHz": 5.71, "highest_NQR_line_MHz": 1.7}, "O7": {"Vzz_1e21_V_per_m2": 10.0, "asymmetry": 0.06, "Vzz_axis": "towards a neighbouring Si", "isotope": "17O", "quadrupole_coupling_size_MHz": 6.2, "highest_NQR_line_MHz": 1.86}, "O8": {"Vzz_1e21_V_per_m2": 10.0, "asymmetry": 0.04, "Vzz_axis": "towards a neighbouring Si", "isotope": "17O", "quadrupole_coupling_size_MHz": 6.22, "highest_NQR_line_MHz": 1.87}, "O9": {"Vzz_1e21_V_per_m2": 10.0, "asymmetry": 0.06, "Vzz_axis": "towards a neighbouring Si", "isotope": "17O", "quadrupole_coupling_size_MHz": 6.19, "highest_NQR_line_MHz": 1.86}, "O10": {"Vzz_1e21_V_per_m2": 9.7, "asymmetry": 0.06, "Vzz_axis": "at 12° to its shortest bond (to Si)", "isotope": "17O", "quadrupole_coupling_size_MHz": 6.0, "highest_NQR_line_MHz": 1.8}}}, "ground_state": {"method": "r²SCAN", "program": "dft", "energy_above_hull_meV_per_atom": 20, "magnetic_order": "none"}, "notes_on_the_results": {"notes": ["By Löwdin's projections, O1's p orbital along the axis of Vzz holds 1.60 electrons, and the two across it 1.83 each on average; O7's p orbital along the axis of Vzz holds 1.59 electrons, and the two across it 1.83 each on average; O8's p orbital along the axis of Vzz holds 1.60 electrons, and the two across it 1.83 each on average. These counts move charge from anions to cations, so they compare only between sites with like neighbours, and to about 0.03 electron. In our tests such counts followed large changes of a gradient, but not always those of about 10%.", "The remaining notes are on the crystal's structure and ground state.", "The crystal lies 20 meV per atom above another structure of this formula, a measured one (COD 9005017) in space group P3_221."]}, "run_times": {"this_property": ["r²SCAN single point with electric field gradients (72 atoms, 36 k-points): 24 s on 16 vCPUs (AMD EPYC).", "r²SCAN single point (72 atoms, 36 k-points): 60 s on 16 vCPUs (Intel Xeon).", "Together these used 22 vCPU-minutes."]}}